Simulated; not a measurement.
{"material": "amorphous Si₂₄Ge₁₆S₄₄Se₁₆", "nominal_atomic_percent": {"Ge": 16.0, "S": 44.0, "Se": 16.0, "Si": 24.0}, "how_its_cells_were_made": "A learned potential (a NEP) cooled 6 melts of about 100 atoms (starting temperature 1200 K) at 0.7 K/ps, under 0.3 GPa, and another, PET-MAD, annealed them. VASP, in r²SCAN+rVV10 without spin, then relaxed each glass's atoms and volume at 0 K. The melts were cooled under a load, which was chosen to bring six trial glasses near their measured densities. So fast a quench leaves more disorder than a real glass has, and the composition may really crystallise or unmix.", "cell": "Number 5 of 6. One cell's values scatter about the glass's.", "atoms_in_the_cell": {"Ge": 16, "S": 44, "Se": 16, "Si": 24}, "structure": {"method": "A learned potential's quench, last relaxed in r²SCAN+rVV10 by our DFT code.", "cubic_cell_side_angstrom": 14.075, "positions_angstrom": {"Ge": [[1.95, 9.1, 13.76], [6.29, 3.14, 14.04], [4.44, 4.71, 10.15], [6.13, 5.69, 0.45], [7.7, 6.89, 2.04], [9.72, 7.56, 5.83], [3.98, 9.17, 1.18], [13.85, 8.08, 12.89], [8.16, 3.05, 10.78], [11.62, 13.13, 9.37], [5.75, 6.47, 7.71], [0.07, 3.61, 11.75], [9.51, 1.05, 9.89], [5.86, 3.31, 11.58], [2.09, 3.85, 10.17], [12.22, 5.89, 3.82]], "S": [[9.89, 6.66, 1.48], [12.99, 13.71, 4.58], [3.94, 6.72, 6.12], [12.49, 11.74, 11.09], [2.67, 1.03, 2.96], [7.46, 3.1, 5.73], [8.57, 3.7, 2.76], [12.13, 2.82, 3.46], [1.49, 5.2, 8.28], [4.97, 3.85, 3.44], [1.21, 11.32, 0.0], [2.25, 3.57, 5.59], [0.49, 9.52, 5.89], [1.84, 12.15, 4.57], [4.95, 4.09, 7.93], [10.23, 2.43, 8.19], [7.54, 12.3, 0.9], [4.6, 12.01, 2.96], [13.49, 0.97, 1.17], [10.87, 6.78, 12.13], [13.4, 7.42, 1.12], [4.29, 12.89, 13.53], [0.89, 4.26, 1.88], [9.2, 3.67, 12.75], [8.57, 5.15, 9.85], [7.43, 13.64, 12.05], [5.28, 12.13, 9.75], [13.83, 6.19, 5.48], [12.79, 0.99, 10.15], [7.3, 11.9, 4.76], [11.52, 8.18, 4.27], [10.41, 13.87, 2.63], [9.74, 14.02, 6.13], [7.73, 6.96, 12.83], [0.96, 9.73, 9.54], [4.01, 2.64, 0.33], [0.8, 5.78, 12.7], [7.21, 0.49, 8.71], [12.19, 4.18, 0.2], [3.24, 9.77, 11.9], [13.15, 2.72, 6.89], [10.57, 11.11, 4.99], [6.53, 10.18, 12.71], [2.86, 8.89, 3.3]], "Se": [[8.6, 11.15, 8.15], [1.92, 13.05, 10.95], [10.51, 5.1, 5.83], [7.58, 6.64, 4.5], [6.35, 0.87, 2.69], [7.17, 9.21, 2.26], [4.08, 6.73, 0.53], [4.55, 0.12, 5.91], [2.08, 1.86, 8.77], [4.64, 7.02, 9.91], [12.02, 8.61, 7.88], [4.45, 10.31, 6.22], [9.97, 9.85, 13.77], [13.81, 12.38, 7.91], [12.6, 4.51, 10.03], [4.48, 1.39, 11.04]], "Si": [[2.69, 11.65, 12.62], [3.23, 4.96, 6.89], [7.81, 10.26, 0.35], [13.24, 3.05, 1.65], [0.28, 11.71, 10.11], [10.94, 13.17, 4.58], [8.62, 4.56, 4.71], [6.05, 14.0, 10.48], [4.41, 2.09, 2.3], [9.14, 5.55, 11.82], [3.44, 13.44, 4.05], [13.82, 10.05, 7.82], [3.39, 10.69, 4.17], [6.81, 2.83, 3.69], [8.97, 12.02, 6.06], [12.23, 2.58, 8.88], [6.28, 12.23, 13.24], [6.73, 12.46, 8.22], [12.29, 0.76, 2.91], [13.01, 8.07, 5.86], [5.69, 12.23, 6.14], [9.66, 7.61, 13.68], [1.06, 3.23, 7.33], [13.88, 5.5, 0.49]]}}, "density": {"method": "The volume that VASP's r²SCAN+rVV10 gave after the learned potential's quench.", "known_error": "It was about 4% under the measured density in 32 chalcogenide glasses and films.", "g_per_cm3": 2.69}, "thermal_conductivity": {"method": "Calculated by the harmonic theory of Allen and Feldman, in r²SCAN+rVV10 without spin, by our plane-wave PAW DFT code. That relaxed the cell's atoms again at its volume, to 0.003 eV/Å, and found its force constants by perturbation theory, at 300 eV and Γ. They were interpolated to 4×4×4 wavevectors, with the long-ranged forces of the Born charges. A mode's diffusivity sums its couplings to the others by the heat flux, and we gave that sum's delta function a Gaussian's standard deviation of 0.66 meV, which is four spacings of the lower half of the modes. The modes have Bose–Einstein statistics, and the structure is frozen at every temperature. Anharmonicity, the long free paths of sound waves, any electrons' heat and a film's interfaces are left out.", "known_error": "It usually reads low, and it failed its check on changes. For about 35 chalcogenide glasses and films at room temperature, it gave a median of about 0.75 of the measured value, and 0.6 to 1.15 for eight in ten. Most bulk selenides read about 0.7, as did Ge₂Sb₂Te₅, the best-measured film, while one laboratory's films and two Te-rich glasses mostly read high. It followed the changes among bulk Ge–Ga–Se glasses, but among like tellurides it did worse than assuming none. Other temperatures are unchecked, and many such glasses soften or crystallise below 600 K.", "at_300_k_w_per_m_k": 0.171, "along_x_y_and_z_at_300_k_w_per_m_k": [0.173, 0.179, 0.162], "by_temperature_w_per_m_k": {"100 K": 0.14, "150 K": 0.154, "200 K": 0.163, "250 K": 0.168, "300 K": 0.171, "400 K": 0.175, "500 K": 0.177, "600 K": 0.178}}, "dielectric_response": {"method": "Perturbation theory in r²SCAN+rVV10 by our DFT code, on one shifted k-point, with the ions' part from the harmonic modes at Γ. One soft mode can dominate that part in a cell.", "known_error": "These weren't checked against measurements, and defect levels in a quenched cell's gap can inflate them. In 99 chalcogenide cells the electronic constant was a median 6% above that of a method in VASP, and the static one 9%.", "electronic_dielectric_constant": 5.24, "static_dielectric_constant": 7.85, "mean_born_charges_e": {"Ge": 1.48, "S": -1.36, "Se": -1.24, "Si": 2.33}}, "run_times": ["r²SCAN+rVV10 relaxation, perturbation theory with a field and Allen–Feldman sums in our DFT code (100 atoms): 533 s on 16 vCPUs (AMD EPYC)."]}